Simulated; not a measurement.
{"formula": "Ti4CrIn3", "space_group": "P4/mmm", "property": "a calculation that gave no result", "of": {"calculation": "the spins' linear response", "settings": {"transition": "Curie", "functional": "r2SCAN"}}, "method": {"name": "the spins' linear response, for the crystal as relaxed in r²SCAN", "program": "dft"}, "notes": ["The remaining notes are on the crystal's structure and ground state.", "r²SCAN puts the magnetic metals Cr, Fe and Co too low in energy beside many of their compounds, so one that has been made can seem unstable, most of all where that element is among its competing phases.", "r²SCAN can give a metal moments that are too large, or that the real one lacks, and can choose the wrong order."], "caution": "The crystal's structure or ground state is in some doubt; see the notes after the results.", "structure": {"cell": {"a": 3.11, "c": 14.703}, "sites": [["Ti", "2g", 0, 0, 0.0927], ["Ti", "2g", 0, 0, 0.3623], ["Cr", "1c", 0.5, 0.5, 0], ["In", "1d", 0.5, 0.5, 0.5], ["In", "2h", 0.5, 0.5, 0.2291]], "relaxed_in": "r²SCAN", "starting_structure": "a calculated one from the Alexandria database"}, "ground_state": {"method": "r²SCAN", "program": "dft", "energy_above_hull_meV_per_atom": 41, "magnetic_order": "ferrimagnetic", "kind_of_order_is_decided_in_this_method": false}, "notes_on_the_results": {"notes": ["The calculation in r²SCAN gave no ordering temperature. The response couldn't be completed, as happens where a moment dies on the finer mesh or the state is unstable, so there are no values.", "The remaining notes are on the crystal's structure and ground state.", "The magnetic order is undecided, since the lowest states are too close to rank with confidence."]}, "run_times": {"this_calculation": ["r²SCAN single point (8 atoms, 98 k-points, spin-polarised, light settings): 8 s on 4 vCPUs (AMD EPYC).", "r²SCAN single point with exchange couplings, stopped by an error (8 atoms, 648 k-points, spin-polarised): 2.7 min on 16 vCPUs (AMD EPYC).", "Together these used 43 vCPU-minutes."]}}